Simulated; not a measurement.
{"formula": "CsRbTcF6", "space_group": "P-31c", "property": "a calculation that gave no result", "of": {"calculation": "magnetocrystalline anisotropy", "settings": {"functional": "r2SCAN", "self-consistent": false}}, "method": {"name": "magnetocrystalline anisotropy, for the crystal as relaxed in r²SCAN", "program": "dft"}, "notes": ["The remaining notes are on the crystal's structure and ground state.", "r²SCAN can choose the wrong magnetic order, or give one to a crystal that really has none."], "caution": "The crystal's structure or ground state is in some doubt; see the notes after the results.", "structure": {"cell": {"a": 6.696, "c": 10.217}, "sites": [["Cs", "2b", 0, 0, 0], ["Rb", "2c", "1/3", "2/3", 0.25], ["Tc", "2d", "2/3", "1/3", 0.25], ["F", "12i", 0.0924, 0.4269, 0.643]], "relaxed_in": "r²SCAN", "starting_structure": "a calculated one from the Alexandria database"}, "ground_state": {"method": "r²SCAN", "program": "dft", "energy_above_hull_meV_per_atom": 53, "magnetic_order": "ferromagnetic", "kind_of_order_is_decided_in_this_method": false}, "notes_on_the_results": {"notes": ["The anisotropy is not settled, since the spins' response to spin–orbit coupling could not be solved in second variation. Self-consistent runs, which don't need that response, weren't made.", "The remaining notes are on the crystal's structure and ground state.", "The magnetic order is undecided, since the lowest states are too close to rank with confidence.", "The gap depends on the order: in r²SCAN and on the same k-points, another state, with opposed spins and no net moment, has a gap that is 0.06 eV wider.", "Without a U, the gap in r²SCAN of a compound with moments on an open d shell can be several times too narrow."]}, "run_times": {"this_calculation": ["r²SCAN single point with force-theorem magnetic anisotropy, stopped by an error (18 atoms, 24 k-points, spin-polarised): 27 s on 16 vCPUs (Intel Xeon).", "r²SCAN single point (18 atoms, 24 k-points, spin-polarised): 67 s on 4 vCPUs (Intel Xeon).", "pymatgen, Ewald sums of magnetic dipoles: 2 s on 4 vCPUs (AMD EPYC).", "Together these used 12 vCPU-minutes."]}}